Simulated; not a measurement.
{"formula": "Li2O2", "space_group": "Pnma", "property": "electric field gradients and quadrupole couplings", "method": {"name": "r²SCAN", "program": "dft", "known_error": "In our tests on 74 crystals, 83 quadrupole couplings of various elements lay typically 10% from the measured ones, and within 25% four times in five, though small ones can be far off."}, "notes": ["The gradients are for atoms at rest. Vzz is the tensor's principal value of largest size. A coupling is the size of eQVzz/h, for the isotope's tabulated quadrupole moment Q (Stone, IAEA, INDC(NDS)-0833, 2021). A site's number counts its element's sites in the structure's order.", "The remaining notes are on the crystal's structure and ground state.", "The gap in r²SCAN is typically 20 to 30% too narrow, by our tests."], "caution": "The crystal's structure or ground state is in some doubt; see the notes after the results.", "values": {"sites": {"Li1": {"Vzz_1e21_V_per_m2": -0.089, "asymmetry": 0.16, "Vzz_axis": "along b", "isotope": "7Li", "quadrupole_coupling_size_MHz": 0.086, "highest_NQR_line_MHz": 0.043}, "Li2": {"Vzz_1e21_V_per_m2": -0.082, "asymmetry": 0.21, "Vzz_axis": "along b", "isotope": "7Li", "quadrupole_coupling_size_MHz": 0.079, "highest_NQR_line_MHz": 0.04}, "O": {"Vzz_1e21_V_per_m2": 30.7, "asymmetry": 0.0, "isotope": "17O", "quadrupole_coupling_size_MHz": 19.0, "highest_NQR_line_MHz": 5.71}}}, "structure": {"cell": {"a": 5.306, "b": 3.955, "c": 6.134}, "sites": [["Li", "4c", 0.0693, 0.25, 0.1373], ["Li", "4c", 0.0981, 0.25, 0.6104], ["O", "8d", 0.2489, 0.5588, 0.3765]], "relaxed_in": "r²SCAN", "starting_structure": "a calculated one from the Alexandria database"}, "ground_state": {"method": "r²SCAN", "program": "dft", "energy_above_hull_meV_per_atom": 15, "magnetic_order": "none"}, "notes_on_the_results": {"notes": ["The remaining notes are on the crystal's structure and ground state.", "The crystal lies 15 meV per atom above another structure of this formula, one from the Materials Project in space group P6_3/mmc."]}, "run_times": {"this_property": ["r²SCAN single point with electric field gradients (16 atoms, 280 k-points): 7 s on 4 vCPUs (AMD EPYC)."]}}